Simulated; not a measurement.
{"formula": "UFe5Si3", "space_group": "P4/mmm", "property": "relaxed structure and formation energy", "method": {"name": "r²SCAN", "program": "dft", "known_error": "On compounds of Pa to Cm in our tests, with or without rVV10, it missed over 50 measured formation enthalpies by 0.07 to 0.08 eV per atom and 147 volumes by 2.2% on average."}, "notes": ["A learned potential took the relaxation's first steps, and DFT finished it. No distortion of lower symmetry was looked for, except any that an order of spins or orbitals brings, so the crystal may be unstable against one.", "The hull is built from a list of measured and predicted phases of these elements, in the same method. Most of those were relaxed by a learned potential and then loosely by DFT, which in a few left the potential's cell as it was.", "In our tests the cohesive energies of 22 transition metals missed by 0.4 eV per atom on average, and a compound carries its elements' errors in proportion.", "In our tests the cohesive energies of Th to Cm missed by up to 1 eV per atom.", "The states at the Fermi level are averaged over about 0.1 eV.", "A label such as Fe1 counts that element's sites, in the structure's order.", "Our list of phases has no other structure of this formula, so none was compared.", "r²SCAN puts the magnetic metals Cr, Fe and Co too low in energy beside many of their compounds, so one that has been made can seem unstable, most of all where that element is among its competing phases. In our tests, the formation energies of CoSb, Co₂P, Zr₂Co, HfCo₂, FeGe, FeSi and Cr₃Si lay about 0.1 to 0.2 eV per atom above measured ones, but those of Pt's alloys with Cr or Fe (CrPt₃, FePt, FePt₃ and Fe₃Pt) lay about as far below.", "A partly filled 5f shell has several states in r²SCAN, and a calculation can end in one that is up to 0.1 eV per atom above the lowest, with another gap and another ranking of the magnetic orders. In our tests, r²SCAN's volumes for metals with moments on uranium ran from 4% too small to 7% too large.", "The moments on uranium are the spins alone, without the orbital moment, which opposes the spin and is usually as large or larger. The real moments on uranium, and their order, may be quite different, and in many such metals they vanish.", "Uranium has no stable isotope, so this crystal is radioactive.", "DFT can miss strong correlation in the 5f bands of uranium, so the real states at the Fermi level may be quite different.", "r²SCAN can give a metal moments that are too large, or that the real one lacks, and can choose the wrong order."], "structure": {"cell": {"a": 3.948, "c": 7.805}, "sites": [["U", "1a", 0, 0, 0], ["Fe", "1d", 0.5, 0.5, 0.5], ["Fe", "4i", 0, 0.5, 0.3124], ["Si", "1b", 0, 0, 0.5], ["Si", "2h", 0.5, 0.5, 0.1517]], "relaxed_in": "r²SCAN", "before_relaxation": {"source": "a calculated one from the Materials Project", "space_group": "P4/mmm", "cell": {"a": 3.944, "c": 7.815}, "sites": [["U", "1a", 0, 0, 0], ["Fe", "1d", 0.5, 0.5, 0.5], ["Fe", "4i", 0, 0.5, 0.312], ["Si", "1b", 0, 0, 0.5], ["Si", "2h", 0.5, 0.5, 0.1513]]}}, "values": {"formation_energy_eV_per_atom": -0.311, "energy_above_hull_meV_per_atom": 18, "cohesive_energy_eV_per_atom": 5.07, "band_gap_eV": 0.0, "states_at_fermi_level_per_eV_per_atom": 0.69, "unenhanced_sommerfeld_coefficient_mJ_per_K2_per_mol_of_atoms": 1.62, "density_g_per_cm3": 8.21, "volume_Å3_per_atom": 13.51, "magnetic_order": "ferrimagnetic", "kind_of_order_is_decided_in_this_method": true, "net_moment_μB_per_formula_unit": 8.38, "formation_energy_with_spin_orbit_eV_per_atom": -0.319, "band_gap_with_spin_orbit_eV": 0.0, "states_at_fermi_level_with_spin_orbit_per_eV_per_atom": 0.7, "dimensions_of_bonding": 3, "is_polar": false, "nearest_neighbours_Å": {"Fe–Si": 2.34, "Fe–Fe": 2.46, "U–Si": 3.03}, "neighbours": {"U": "8 Si at 3.03 Å and 8 Fe at 3.14 Å", "Fe1": "8 Fe at 2.46 Å and 6 Si (2 at 2.72 and 4 at 2.79 Å)", "Fe2": "4 Si (2 at 2.34 and 2 at 2.46 Å), 7 Fe (2 at 2.46, 4 at 2.79 and 1 at 2.93 Å) and 2 U at 3.14 Å", "Si1": "12 Fe (8 at 2.46 and 4 at 2.79 Å) [distorted cuboctahedron]", "Si2": "5 Fe (4 at 2.34 and 1 at 2.72 Å), 1 Si at 2.37 Å and 4 U at 3.03 Å"}, "shortest_distances_of_other_pairs_Å": {"U–U": 3.95}, "lowest_mixture_of_other_formulas": [{"formula": "UFe2Si2", "space_group": "I4/mmm", "share_of_atoms": 0.556, "formation_energy_eV_per_atom": -0.42, "structure_is_from": "the Materials Project"}, {"formula": "Fe3Si", "space_group": "Pm-3n", "share_of_atoms": 0.444, "formation_energy_eV_per_atom": -0.217, "structure_is_from": "our own calculations"}], "energy_above_that_mixture_meV_per_atom": 18}, "notes_on_the_results": {"notes": ["The values with spin–orbit coupling rest on a further run, with no atom moved and the spins started along c. All the others leave it out. With Pa to Cm we haven't tested the coupling's effect on the formation energy against measurement, and it can differ much between functionals and between programs. The coupling's change in the states at the Fermi level is only rough, above all near a band's edge, since its tetrahedra aren't corrected for the bands' curvature.", "The formation energy is relative to α-U, ferromagnetic bcc Fe and diamond Si.", "The Fe₃Si in the mixture lies 15 meV per atom below a measured form, which is in space group Fm-3m (COD 9015475).", "The relaxed crystal is itself among the listed phases, one from the Materials Project, and the Materials Project or the COD lists a sample in its space group."]}, "run_times": {"relaxation_and_ground_state": ["r²SCAN single point, 40 runs: from 12 s (9 atoms, 384 k-points, light settings) to 5.8 min (18 atoms, 392 k-points, spin-polarised) on 4 vCPUs, summing to 70 min.", "r²SCAN single point, 7 runs (spin-polarised, light settings): from 32 s (18 atoms, 192 k-points) to 6.2 min (18 atoms, 250 k-points) on 16 vCPUs, summing to 15 min.", "r²SCAN relaxation, 10 runs (spin-polarised): from 28 s (9 atoms, 384 k-points, 2 steps) to 20 min (18 atoms, 200 k-points, 9 steps) on 16 vCPUs, summing to 33 min.", "r²SCAN relaxation (18 atoms, 200 k-points, spin-polarised, 9 steps): 20 min on 32 vCPUs (AMD EPYC).", "r²SCAN relaxation, 5 runs (spin-polarised): from 69 s (9 atoms, 294 k-points, 2 steps) to 14 min (18 atoms, 196 k-points, 11 steps) on 4 vCPUs (Intel Xeon), summing to 34 min.", "r²SCAN relaxation, with its SCF unconverged (18 atoms, 200 k-points, spin-polarised): 4.2 min on 16 vCPUs (AMD EPYC).", "r²SCAN single point with band energies (9 atoms, 810 k-points, bands at 186 k-points, spin-polarised): 1.8 min on 4 vCPUs (Intel Xeon).", "r²SCAN single point with density of states (9 atoms, 144 k-points, 1,152-point k-mesh for the density of states, spin-polarised): 1.7 min on 4 vCPUs (Intel Xeon).", "r²SCAN+SOC single point with density of states (9 atoms, 144 k-points, 1,152-point k-mesh for the density of states): 9.5 min on 4 vCPUs (Intel Xeon).", "Together these used 33 vCPU-hours."]}}